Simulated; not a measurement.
{"material": "amorphous Hf₅₄Al₂₃Sr₂₃ oxide", "nominal_atomic_percent": {"Al": 8.66, "Hf": 20.34, "O": 62.34, "Sr": 8.66}, "how_its_cells_were_made": "The learned potential PET-MAD-S 1.6 cooled 6 melts of about 99 atoms (starting temperature 4300 to 4500 K) at 94 to 99 K/ps, with its pressure corrected to DFT's, to 45% of their starting temperature, and then to 300 K in a few ps. VASP, in r²SCAN+rVV10 without spin, then relaxed each glass's atoms and volume at 0 K. Springs kept the hot anions from pairing. So fast a quench leaves more disorder than a real glass has, and the composition may really crystallise or unmix.", "cell": "Number 1 of 6. One cell's values scatter about the glass's.", "atoms_in_the_cell": {"Al": 8, "Hf": 20, "O": 61, "Sr": 9}, "structure": {"method": "A learned potential's quench, last relaxed in r²SCAN+rVV10 by our DFT code.", "cubic_cell_side_angstrom": 10.954, "positions_angstrom": {"Al": [[6.27, 10.16, 0.56], [5.01, 4.91, 10.02], [3.12, 5.82, 3.1], [9.47, 4.74, 3.07], [10.49, 2.52, 1.86], [1.01, 6.89, 3.93], [7.07, 3.1, 4.17], [5.19, 7.94, 3.63]], "Hf": [[6.83, 0.82, 6.82], [4.22, 10.27, 5.57], [6.3, 5.26, 2.27], [2.9, 3.32, 8.43], [8.5, 8.04, 0.38], [8.33, 4.73, 10.84], [1.5, 0.89, 7.09], [2.95, 3.18, 0.7], [4.48, 7.87, 0.15], [9.83, 6.76, 8.1], [10.02, 10.49, 1.65], [8.21, 1.45, 9.77], [5.81, 2.07, 1.61], [9.38, 10.06, 7.87], [2.43, 6.45, 8.95], [0.65, 9.03, 10.11], [7.04, 4.33, 7.61], [7.2, 10.56, 3.46], [0.6, 1.36, 10.09], [1.17, 8.67, 6.48]], "O": [[2.16, 4.94, 7.55], [10.4, 6.13, 3.55], [7.82, 6.4, 1.53], [6.34, 5.92, 6.78], [6.9, 2.23, 8.36], [2.17, 5.66, 4.63], [2.04, 7.04, 2.49], [3.79, 1.76, 1.84], [9.6, 1.33, 0.56], [10.25, 3.26, 3.56], [0.01, 10.49, 6.49], [7.54, 1.7, 3.16], [3.38, 1.81, 7.19], [7.57, 10.75, 8.6], [4.35, 8.37, 5.09], [5.54, 3.44, 3.27], [4.85, 6.15, 3.57], [6.55, 8.45, 10.7], [8.98, 5.03, 7.49], [9.2, 10.11, 3.51], [0.94, 2.47, 8.33], [7.07, 2.85, 5.9], [0.52, 6.65, 9.5], [8.99, 3.29, 9.76], [4.9, 3.25, 0.05], [4.5, 6.69, 9.34], [2.75, 4.36, 2.28], [7.08, 3.75, 1.17], [7.95, 9.9, 1.33], [0.91, 2.78, 0.71], [9.49, 9.32, 9.98], [1.37, 10.71, 9.05], [10.41, 8.39, 1.14], [8.98, 6.53, 10.07], [5.08, 5.88, 0.74], [0.03, 8.67, 8.18], [9.93, 0.84, 8.87], [3.25, 0.21, 4.18], [1.1, 2.1, 5.6], [6.81, 8.57, 3.84], [8.41, 10.86, 6.16], [5.72, 10.91, 2.13], [2.65, 7.61, 7.38], [4.58, 9.91, 10.83], [0.82, 10.58, 0.48], [7.83, 4.68, 3.72], [10.93, 6.79, 6.43], [4.54, 8.35, 2.08], [9.79, 4.32, 1.35], [4.77, 4.08, 8.32], [6.76, 5.01, 9.57], [2.87, 4.73, 10.18], [5.34, 10.47, 7.32], [2.45, 7.98, 10.57], [0.76, 8.47, 4.56], [6.6, 0.93, 10.95], [8.56, 8.17, 7.37], [0.09, 0.95, 2.61], [2.68, 1.93, 10.03], [2.57, 10.14, 6.67], [5.99, 0.3, 4.96]], "Sr": [[3.02, 2.51, 4.15], [9.05, 7.93, 4.77], [0.67, 5.95, 0.89], [10.07, 1.08, 4.74], [2.97, 10.37, 1.99], [6.25, 8.14, 8.08], [4.07, 6.01, 6.17], [0.23, 4.36, 6.05], [4.66, 0.77, 9.28]]}}, "density": {"method": "The volume that VASP's r²SCAN+rVV10 gave after the learned potential's quench.", "known_error": "It was 4% from the measured density (root mean square) in 45 oxide glasses and dense films.", "g_per_cm3": 7.01}, "thermal_conductivity": {"method": "Calculated by the harmonic theory of Allen and Feldman, in r²SCAN+rVV10 without spin, by our plane-wave PAW DFT code. That relaxed the cell's atoms again at its volume, to 0.003 eV/Å, and found its force constants by perturbation theory, at 500 eV and Γ. They were interpolated to 4×4×4 wavevectors, with the long-ranged forces of the Born charges. A mode's diffusivity sums its couplings to the others by the heat flux, and we gave that sum's delta function a Gaussian's standard deviation of 1.2 meV, which is four spacings of the lower half of the modes. The modes have Bose–Einstein statistics, and the structure is frozen at every temperature. Anharmonicity, the long free paths of sound waves, any electrons' heat and a film's interfaces are left out.", "known_error": "It usually reads low, and it failed its check on films. For about 55 bulk oxide glasses at room temperature, it gave a median 0.8 of the measured value, and 0.65 to 1.1 for eight in ten. About a quarter of those were measured as diffusivities, which we multiplied by our own heat capacities. For 19 oxide and nitride films the median was 0.8 too, but that range was 0.5 to 1.6, and it predicted the changes between one laboratory's films no better than assuming none. In–Zn and In–Ga–Zn oxides read 0.45 to 0.75, and no oxide of Hf or Zr could be checked. Other temperatures are nearly unchecked, and the cold values can be much lower still, as Si₃N₄'s was at 100 K.", "at_300_k_w_per_m_k": 0.686, "along_x_y_and_z_at_300_k_w_per_m_k": [0.683, 0.722, 0.653], "by_temperature_w_per_m_k": {"100 K": 0.349, "150 K": 0.473, "200 K": 0.568, "250 K": 0.636, "300 K": 0.686, "400 K": 0.748, "500 K": 0.782, "600 K": 0.802}}, "dielectric_response": {"method": "Perturbation theory in r²SCAN+rVV10 by our DFT code, on a shifted 2×2×2 mesh, with the ions' part from the harmonic modes at Γ. One soft mode can dominate that part in a cell.", "known_error": "These weren't themselves checked against measurements. In 356 oxide cells both constants were a median 2% above those of a method in VASP, whose static constant erred by about 25% against measured oxides. That one was 1.6 to 1.8 times too high for five of nine films with much La or Zr, and only 0.4 to 0.6 of the four highest measured constants, those of Nb₂O₅, SrTa₂O₆, LaLuO₃ and a bismuth borate.", "electronic_dielectric_constant": 3.65, "static_dielectric_constant": 15.1, "mean_born_charges_e": {"Al": 2.78, "Hf": 4.61, "O": -2.26, "Sr": 2.59}}, "run_times": ["r²SCAN+rVV10 relaxation, perturbation theory with a field and Allen–Feldman sums in our DFT code (98 atoms): 781 s on 16 vCPUs (AMD EPYC)."]}